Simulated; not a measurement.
{"formula": "Rb2CoVS4", "space_group": "Fddd", "property": "magnetic ground state among collinear orders", "method": {"name": "r²SCAN+rVV10", "program": "dft", "known_error": "On insulators without a U in our tests, it told rightly whether a magnet has a net moment or is an antiferromagnet in 124 of 135, missed measured ordered moments by 0.4 μB on average, and gave an order to 9 of 22 that really have none. Its competing phases and elements may have used any of our builds. Put on one zero, their energies agreed within 0.13 meV per atom in nine of ten, but about one magnetic run in fifty ended in another state."}, "notes": ["The moments are spins alone, and a site's is that within a sphere whose radius is about 0.4 of its atom's shortest bond.", "r²SCAN's large moments can open a gap in a chalcogenide or pnictide of Fe, Co or Ni that is really a metal, as FeSe is, though a real gap may also be over twice as wide."], "caution": "Some of these results are doubtful; see the notes after them.", "values": {"magnetic_order": "antiferromagnetic", "kind_of_order_is_decided_in_this_method": false, "net_moment_μB_per_formula_unit": 0.0, "site_moments_μB": {"Co": [1.9, -1.9], "V": [0.36, -0.36], "S": [0.08, -0.08, 0.05, -0.05]}, "list_of_orders": [{"order": "the ground state's order (spins opposed in none of the Co–Co pairs at 5.41 Å, half at 6.83 Å and all at 7.09 Å)", "energy_meV_per_magnetic_atom": -0.5}, {"order": "parallel spins on Co with V opposed", "energy_meV_per_magnetic_atom": 0}, {"order": "spins opposed in none of the Co–Co pairs at 5.41 Å, half at 6.83 Å and none at 7.09 Å", "energy_meV_per_magnetic_atom": 0.2}, {"order": "spins opposed in none of the Co–Co pairs at 5.41 Å, all at 6.83 Å and none at 7.09 Å", "energy_meV_per_magnetic_atom": 0.4}, {"order": "spins opposed in all of the Co–Co pairs at 5.41 Å, 1/4 at 6.83 Å and half at 7.09 Å (no moment on V)", "energy_meV_per_magnetic_atom": 25}]}, "structure": {"origin_choice": 2, "cell": {"a": 5.403, "b": 13.149, "c": 23.336}, "sites": [["Rb", "16g", 0.125, 0.125, 0.4476], ["Co", "8a", 0.125, 0.125, 0.125], ["V", "8b", 0.125, 0.125, 0.625], ["S", "32h", 0.1165, 0.2804, 0.9276]], "relaxed_in": "r²SCAN+rVV10", "starting_structure": "a calculated one from the Alexandria database"}, "ground_state": {"method": "r²SCAN+rVV10", "program": "dft", "energy_above_hull_meV_per_atom": 0}, "notes_on_the_results": {"notes": ["By their coarse meshes of k-points, the list's energies can be several meV off.", "The magnetic order is undecided, since the lowest states are too close to rank with confidence. One of them has a net moment of 2.0 μB per formula unit, and the values are for another. Spins are parallel out to 5.40 Å, and opposed in half of the Co–Co pairs at 6.83 Å and in all at 7.11 Å. The spins form alternating (101) layers, 2.6 Å apart.", "This is the lowest state found from 12 collinear starts. The list's distances and energies, per Co, are from rougher runs with fewer k-points, on the structure to which parallel spins first relaxed. With the two compared states relaxed and with the full k-points, this state lies 0.6 meV per Co below the state whose large Co spins are parallel. The gap depends on the order: in r²SCAN+rVV10 and on the same k-points, another state, with a net moment of 2.0 μB per formula unit, has a gap that is 0.09 eV narrower. The list leaves out further states, from +25 up.", "Parallel spins gain 7.5 meV per Co by a distortion that changes the crystal's symmetry, to which an opposed order led, and the comparison allows for that.", "In its magnetic order, a distortion strains the crystal by up to 0.7% and shifts atoms by up to 0.04 Å, which is averaged out in the structure that is given. Before that averaging, Co has 4 S (2 at 2.22 and 2 at 2.26 Å)."]}}